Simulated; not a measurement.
{"formula": "ZrO2", "space_group": "Pnma", "property": "effective masses", "method": {"name": "r²SCAN without spin–orbit coupling or phonons, as the bare bands' conductivity masses, averaged over each edge's carriers at 300 K", "program": "The DFT code and BoltzTraP2 26.3.1"}, "notes": ["A carrier's mass is the harmonic mean over directions.", "The distance to the next band is the least at one k-point, among the states within 0.1 eV of the edge.", "Coordinates of k are in the reciprocal axes of the conventional cell.", "The remaining notes are on the crystal's structure and ground state.", "A real form can lie above another if it is made at high pressure or temperature. DFT can also misrank two forms, as r²SCAN puts rutile above anatase, and hcp Co above bcc.", "The gap in r²SCAN is typically 20 to 30% too narrow, by our tests."], "caution": "Some of these results are doubtful; see the notes after them.", "structure": {"cell": {"a": 7.677, "b": 3.446, "c": 5.418}, "sites": [["Zr", "4c", 0.1693, 0.25, 0.1446], ["O", "4c", 0.3565, 0.25, 0.8703], ["O", "4c", 0.3901, 0.25, 0.392]], "relaxed_in": "r²SCAN", "starting_structure": "a calculated one from the Alexandria database"}, "values": {"electron_mass_mₑ": 3.3, "electron_masses_by_direction_mₑ": {"along c": 2.7, "along a": 3.3, "along b": 4.3}, "electron_density_of_states_mass_mₑ": 4.6, "effective_density_of_conduction_states_at_300_K_per_cm3": 2.4e+20, "conduction_bottom_at": "Γ", "distance_to_the_next_conduction_band_eV": 0.0, "hole_mass_mₑ": 2.2, "hole_masses_by_direction_mₑ": {"along b": 1.4, "along c": 3.0, "along a": 3.2}, "hole_density_of_states_mass_mₑ": 4.0, "effective_density_of_valence_states_at_300_K_per_cm3": 2e+20, "valence_top_at": "near k = (0, 0.39, 0)", "distance_to_the_next_valence_band_eV": 0.0}, "ground_state": {"method": "r²SCAN", "program": "dft", "energy_above_hull_meV_per_atom": 27, "magnetic_order": "none"}, "notes_on_the_results": {"notes": ["The remaining notes are on the crystal's structure and ground state.", "The crystal lies 27 meV per atom above another structure of this formula, a measured one (COD 2300296) in space group P2_1/c."], "on_the_method": {"known_error": "We have no test on bands as narrow as its electrons', whose masses depend strongly on the functional, and whose real carriers often hop as small polarons, while in our tests the holes' masses of nine semiconductors were 13% off HSE06's."}}, "run_times": {"this_property": ["r²SCAN single point with band energies, 2 runs (12 atoms, 60 k-points): 9 s (bands at 55 k-points) and 11 s (bands at 75 k-points) on 4 vCPUs (AMD EPYC).", "r²SCAN single point with band energies, 4 runs (12 atoms, 60 k-points): from 7 s (bands at 252 k-points) to 13 s (bands at 320 k-points) on 16 vCPUs (AMD EPYC), summing to 39 s.", "BoltzTraP2, band interpolation and Boltzmann transport (12 atoms, 7 bands, 626 irreducible k-points): 37 s on 4 vCPUs (AMD EPYC).", "Together these used 14 vCPU-minutes."]}}